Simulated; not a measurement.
{"formula": "AgInSeS", "space_group": "Cc", "property": "surface energy and band edges", "of": {"face": "(0 1 0)", "termination": "InSeS, with Ag at 0.28 Å beneath it as cut"}, "method": {"name": "r²SCAN+rVV10 on a slab, with HSE06 for the band edges that are marked so", "program": "dft", "known_error": "In our tests on ten faces, ionisation energies were on average 0.4 eV off in HSE06 and 0.8 in r²SCAN, and up to 1.1 and 1.7 too low (MgO), and seven faces' affinities 0.3 and 0.4 eV off on average, and up to 0.9 and 1.2; the surface energy is untested."}, "notes": ["The cut breaks 4.1 Ag–Se (2.70 Å) and 4.1 In–S (2.49 Å) bonds per nm², for the two new faces together.", "The slab is bare and stoichiometric. A learned potential (PET-OMat) chose its cut and starting positions, from which r²SCAN+rVV10 relaxed it, with its middle held. A reconstruction may have been missed.", "The remaining notes are on the crystal's structure and ground state.", "r²SCAN+rVV10 puts Cu's and Ag's filled d levels too high, so such a compound's gap is typically 0.6 to 1.1 eV too narrow, and can close."], "values": {"surface_energy_J_per_m2": 0.52, "ionisation_energy_eV": 5.78, "electron_affinity_eV": 5.16, "ionisation_energy_hse06_eV": 6.16, "electron_affinity_hse06_eV": 4.94, "gap_at_face_eV": 0.61, "tensile_surface_stress_averaged_over_directions_N_per_m": 0.6, "outer_atoms_move_out_from_slab_middle_A": {"Se": -0.01, "In": -0.53, "S": 0.34}}, "structure": {"cell": {"a": 8.453, "b": 8.481, "c": 7.111, "beta": 126.01}, "sites": [["Ag", "4a", 0, 0.1519, 0], ["In", "4a", 0.0113, 0.3753, 0.504], ["Se", "4a", 0.1328, 0.1187, 0.746], ["S", "4a", 0.1329, 0.3884, 0.2602]], "relaxed_in": "r²SCAN+rVV10", "starting_structure": "a calculated one from the Open Quantum Materials Database", "slab": {"atoms": 40, "thickness_A": 21.2, "surface_cell": {"a": 7.11, "b": 7.17, "gamma": 107.4}}}, "ground_state": {"method": "r²SCAN+rVV10", "program": "dft", "energy_above_hull_meV_per_atom": 5, "magnetic_order": "none"}, "notes_on_the_results": {"notes": ["Another cut of this face gives 0.51 J/m²."]}, "run_times": {"this_property": ["The learned potential PET-OMat, first guess at the structure, which DFT may not use (8 atoms): 12 s on 4 vCPUs (AMD EPYC).", "The learned potential PET-OMat, screening and relaxations of candidate slabs, 3 runs (at most 128 atoms): from 37 s (1 face) to 4.9 min (13 faces) on 16 vCPUs (AMD EPYC), summing to 6.3 min.", "r²SCAN+rVV10 single point, 20 runs (cell with vacuum): from 15 s (24 atoms, 9 k-points) to 41 s (40 atoms, 16 k-points) on 16 vCPUs, summing to 9.3 min.", "r²SCAN+rVV10 single point, 5 runs: from 18 s (8 atoms, 128 k-points) to 58 s (24 atoms, 9 k-points, cell with vacuum) on 4 vCPUs (AMD EPYC), summing to 3.2 min.", "r²SCAN+rVV10 relaxation in a fixed cell, 12 runs (16 k-points, cell with vacuum): from 33 s (24 atoms, 5 steps) to 80 s (40 atoms, 6 steps) on 16 vCPUs, summing to 9.6 min.", "r²SCAN+rVV10 single point with band energies, 6 runs (cell with vacuum): from 60 s (32 atoms, 20 k-points, bands at 29 k-points) to 94 s (40 atoms, 16 k-points, bands at 20 k-points) on 16 vCPUs, summing to 7.2 min.", "r²SCAN+rVV10 single point with band energies, 2 runs (8 atoms, bands at 1 k-point): 15 s (75 k-points) and 18 s (100 k-points) on 4 vCPUs (AMD EPYC).", "HSE06 single point with band energies (8 atoms, 75 k-points, bands at 1 k-point): 36 s on 16 vCPUs (AMD EPYC).", "HSE06 single point, 6 runs (24 atoms, 9 k-points, cell with vacuum): 6.3 to 8.0 min each on 16 vCPUs (AMD EPYC), summing to 43 min.", "Together these used 21 vCPU-hours.", "These runs were for 6 cuts of its faces together."]}}